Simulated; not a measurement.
{"material": "amorphous Si₅₅Y₂₅Al₂₀ oxide", "family": "silicate glasses and oxynitrides", "design": {"base": "Si", "second": "Al", "second_percent": 20, "third": "Y", "third_percent": 25, "fourth": null, "fourth_percent": 0, "nitrogen": 0}, "nominal_atomic_percent": {"Al": 7.21, "O": 63.96, "Si": 19.82, "Y": 9.01}, "method": "One cell of this glass, which learned potentials quenched from the melt and DFT then relaxed. One cell's values scatter about the glass's. Springs kept the hot anions from pairing. So fast a quench leaves more disorder than a real glass has, and the composition may really crystallise or unmix. VASP then calculated the cells in r²SCAN+rVV10 at one k-point, without spin. A cell counts as relaxed if no force is over 0.15 eV/Å. A learned potential proposes how the ions follow a strain or a field, and directions in which it slides are pinned. That can leave one cell's modulus a fifth too high. The moduli are Voigt's averages, an upper bound. Neighbours are counted within 1.32 times the cation's usual distance to its three nearest anions, and their means are over the cations. The mean bond length averages each kind of bond's median. The formation energy is from the elements' crystals and molecules, whose runs had their own cutoff and k-meshes, with no correction. The electrons' responses are plain r²SCAN's. The spectrum is of independent electrons on a finer mesh, with the empty bands raised by HSE06's shift. Tauc's line is fitted where α is 30,000 to 200,000 per cm, and no gap is given where it ends well below the cells' lowest transitions. The index is at 633 nm, from ε∞ in a finite field, with that spectrum's dispersion.", "check_against_measurements": {"summary": "Against measurements on dense films and bulk glasses of oxides and oxynitrides, this method's mean error, and its root-mean-square error in a change, were: density 1% low and 5% (45 cases); Young's modulus 18% low and 21% (29 cases); index 1% high and 3% (34 cases); dielectric constant κ 3% low and 37% (76 cases); Tauc gap 13% low and 23% (31 cases, and 1 with no value). Over amorphous materials of all sorts, they were 1% high and 2% for 50 bond lengths, and 1% high and 13% for 53 coordination numbers. No formation energy or thermal conductivity was compared.", "properties": {"density": {"bar": "met", "least_change_taken_as_resolved": "12%"}, "Young's modulus": {"bar": "missed, with an error in a change of 21% (23% among films), against a bar of 11% and 64% for predicting no change", "least_change_taken_as_resolved": "26%"}, "refractive index": {"bar": "missed, with an error in a change of 4.1% among films, against a bar of 3.5% and 19% for predicting no change", "least_change_taken_as_resolved": "7%"}, "dielectric constant κ": {"bar": "missed, with an error in a change of 37% (45% among films), against a bar of 15% and 90% for predicting no change", "least_change_taken_as_resolved": "45%"}, "Tauc gap": {"bar": "missed, with an error in a change of 23%, against a bar of 9% and 39% for predicting no change", "least_change_taken_as_resolved": "26%"}, "mean bond length": {"bar": "missed, with an error in a change of 2.7% among films, against a bar of 2% and 22% for predicting no change", "least_change_taken_as_resolved": "4%"}, "mean coordination number": {"bar": "missed, with an error in a change of 13% (15% among films), against a bar of 10% and 69% for predicting no change", "least_change_taken_as_resolved": "17%"}}}, "atoms_in_the_cell": {"Al": 7, "O": 64, "Si": 20, "Y": 9}, "density_g_per_cm3": 3.28, "youngs_modulus_gpa": 87.601, "mean_coordination": 4.611, "mean_bond_length_angstrom": 1.874, "formation_energy_ev_per_atom": -3.214, "static_dielectric_constant": 7.488, "refractive_index": 1.656, "tauc_gap_ev": 6.403, "bulk_modulus_gpa": 60.422, "shear_modulus_gpa": 34.808, "electronic_dielectric_constant": 2.699, "hse06_gap_between_levels_at_gamma_ev": 5.861, "failures": [], "structure_from_the_learned_potential": {"cubic_cell_side_angstrom": 10.932, "positions_angstrom": {"Al": [[2.317, 7.226, 4.486], [8.842, 10.041, 10.641], [1.79, 8.392, 1.778], [1.53, 9.741, 7.656], [4.147, 10.178, 1.16], [3.847, 1.201, 9.757], [7.815, 2.609, 1.829]], "O": [[3.942, 10.473, 10.361], [8.539, 0.946, 5.263], [6.826, 8.081, 3.213], [8.44, 3.159, 7.348], [3.402, 6.037, 0.393], [7.745, 9.286, 6.204], [5.361, 1.7, 10.496], [7.805, 2.155, 9.701], [10.877, 9.033, 7.584], [3.693, 0.9, 2.004], [2.934, 3.485, 4.033], [1.249, 0.178, 8.706], [1.006, 7.519, 0.425], [4.383, 0.179, 4.533], [3.184, 8.716, 4.361], [7.47, 1.129, 1.078], [9.597, 0.907, 8.144], [4.856, 4.282, 2.336], [9.521, 2.907, 1.886], [7.71, 10.389, 3.484], [0.666, 7.469, 5.084], [3.655, 8.442, 1.399], [2.157, 6.841, 2.754], [0.262, 4.977, 3.166], [8.868, 7.2, 7.428], [10.016, 0.562, 3.02], [6.904, 1.084, 7.574], [7.13, 6.817, 5.579], [10.4, 2.782, 4.282], [5.283, 3.387, 8.098], [1.135, 1.902, 2.293], [4.412, 0.893, 8.026], [0.326, 2.437, 9.471], [9.408, 4.818, 5.413], [10.197, 0.173, 10.562], [2.607, 8.548, 8.445], [7.495, 5.54, 9.466], [7.221, 10.526, 9.978], [8.197, 9.108, 1.11], [9.176, 8.588, 9.614], [7.215, 4.175, 0.99], [5.718, 2.178, 5.753], [3.11, 5.843, 5.183], [6.48, 7.936, 8.098], [8.548, 6.32, 0.735], [2.99, 2.897, 9.22], [5.767, 9.979, 1.734], [7.131, 5.499, 3.32], [4.857, 9.458, 6.337], [0.14, 8.432, 2.677], [1.894, 10.208, 1.517], [9.208, 7.191, 3.814], [5.824, 6.51, 1.239], [10.862, 6.601, 8.749], [1.539, 4.19, 0.241], [6.91, 2.637, 3.317], [5.023, 7.887, 10.24], [9.586, 4.348, 10.202], [2.342, 10.34, 6.244], [2.268, 1.549, 0.043], [9.97, 9.599, 4.776], [1.003, 4.375, 5.701], [3.355, 5.414, 8.497], [3.243, 3.528, 6.633]], "Si": [[10.513, 8.208, 4.188], [3.603, 9.911, 5.354], [7.452, 7.87, 6.82], [10.525, 2.073, 2.803], [10.039, 7.964, 8.356], [2.606, 4.338, 5.389], [10.744, 4.391, 4.61], [10.834, 0.848, 9.232], [8.263, 1.799, 8.2], [6.183, 5.111, 2.03], [9.137, 10.838, 4.197], [7.59, 6.92, 4.028], [4.432, 7.211, 0.638], [1.642, 2.92, 10.246], [2.125, 0.851, 1.548], [7.125, 9.409, 2.299], [5.476, 1.944, 7.366], [8.267, 4.973, 10.789], [3.735, 3.952, 8.121], [6.839, 1.099, 10.536]], "Y": [[9.349, 5.025, 8.092], [2.032, 6.752, 9.557], [8.042, 3.073, 5.148], [4.693, 2.182, 3.632], [6.46, 10.758, 5.491], [2.592, 4.827, 2.118], [4.638, 9.31, 8.538], [7.192, 7.599, 10.217], [10.491, 6.505, 1.678]]}}, "structure_relaxed_by_dft": {"cubic_cell_side_angstrom": 10.924, "positions_angstrom": {"Al": [[2.326, 7.216, 4.488], [8.832, 10.027, 10.634], [1.798, 8.384, 1.794], [1.525, 9.742, 7.637], [4.144, 10.169, 1.167], [3.835, 1.199, 9.751], [7.814, 2.595, 1.826]], "O": [[3.938, 10.463, 10.357], [8.529, 0.958, 5.258], [6.82, 8.069, 3.216], [8.424, 3.157, 7.344], [3.397, 6.026, 0.398], [7.725, 9.282, 6.197], [5.351, 1.699, 10.486], [7.796, 2.131, 9.694], [10.867, 9.031, 7.569], [3.701, 0.914, 1.995], [2.92, 3.483, 4.038], [1.252, 0.179, 8.696], [1.005, 7.522, 0.433], [4.379, 0.19, 4.523], [3.181, 8.713, 4.347], [7.464, 1.11, 1.081], [9.592, 0.904, 8.118], [4.856, 4.28, 2.334], [9.518, 2.896, 1.88], [7.714, 10.378, 3.484], [0.677, 7.451, 5.097], [3.656, 8.431, 1.405], [2.166, 6.83, 2.759], [0.252, 4.989, 3.166], [8.86, 7.199, 7.419], [10.024, 0.558, 3.027], [6.889, 1.077, 7.564], [7.112, 6.803, 5.577], [10.401, 2.788, 4.285], [5.283, 3.394, 8.107], [1.145, 1.911, 2.297], [4.397, 0.902, 8.018], [0.329, 2.44, 9.445], [9.385, 4.823, 5.407], [10.176, 0.183, 10.544], [2.609, 8.558, 8.421], [7.484, 5.529, 9.444], [7.204, 10.495, 9.968], [8.205, 9.095, 1.118], [9.167, 8.581, 9.606], [7.214, 4.159, 0.981], [5.711, 2.198, 5.75], [3.122, 5.839, 5.191], [6.462, 7.923, 8.088], [8.549, 6.298, 0.718], [2.993, 2.897, 9.225], [5.762, 9.957, 1.735], [7.146, 5.485, 3.309], [4.841, 9.463, 6.329], [0.158, 8.431, 2.695], [1.914, 10.197, 1.535], [9.204, 7.19, 3.823], [5.831, 6.504, 1.234], [10.859, 6.6, 8.743], [1.525, 4.18, 0.255], [6.905, 2.635, 3.311], [5.008, 7.875, 10.228], [9.574, 4.318, 10.161], [2.314, 10.34, 6.213], [2.258, 1.541, 0.04], [9.973, 9.593, 4.79], [0.997, 4.39, 5.709], [3.349, 5.42, 8.508], [3.234, 3.526, 6.646]], "Si": [[10.514, 8.199, 4.205], [3.591, 9.914, 5.339], [7.44, 7.86, 6.811], [10.525, 2.074, 2.81], [10.031, 7.961, 8.348], [2.603, 4.336, 5.397], [10.731, 4.399, 4.611], [10.824, 0.85, 9.213], [8.251, 1.789, 8.187], [6.192, 5.098, 2.019], [9.139, 10.831, 4.204], [7.589, 6.906, 4.027], [4.431, 7.199, 0.643], [1.638, 2.918, 10.239], [2.129, 0.854, 1.552], [7.124, 9.396, 2.301], [5.464, 1.954, 7.361], [8.262, 4.953, 10.758], [3.736, 3.957, 8.131], [6.824, 1.08, 10.531]], "Y": [[9.359, 5.017, 8.06], [2.034, 6.775, 9.551], [8.019, 3.081, 5.146], [4.689, 2.202, 3.629], [6.449, 10.761, 5.481], [2.592, 4.819, 2.117], [4.643, 9.306, 8.528], [7.18, 7.581, 10.197], [10.476, 6.514, 1.672]]}}, "run_times": ["melt and quench on the learned potential PET-MAD-S 1.6 (with VASP's single points, to correct its pressure), 6 runs (97 to 100 atoms): 6,704 to 7,029 s each on 4 vCPUs (AMD EPYC).", "r²SCAN+rVV10 relaxation in VASP, 6 runs (97 to 100 atoms): 423 to 1,249 s each on 16 vCPUs (AMD EPYC, Intel Xeon).", "r²SCAN response to a field in VASP, 4 runs (97 to 100 atoms): 730 to 1,519 s each on 16 vCPUs (AMD EPYC, Intel Xeon).", "r²SCAN+rVV10 force constants in VASP, 4 runs (97 to 100 atoms): 432 to 1,455 s each on 16 vCPUs (AMD EPYC, Intel Xeon).", "r²SCAN+rVV10 elastic constants in VASP, 6 runs (97 to 100 atoms): 582 to 1,254 s each on 16 vCPUs (AMD EPYC, Intel Xeon).", "HSE06 levels in VASP, 4 runs (97 to 100 atoms): 132 to 312 s each on 16 vCPUs (AMD EPYC, Intel Xeon).", "r²SCAN optical spectrum in VASP, 4 runs (97 to 100 atoms): 615 to 938 s each on 16 vCPUs (AMD EPYC).", "r²SCAN response to a field in VASP (again, by damped steps, as the Born charges had missed their sum rule) (100 atoms): 2,993 s on 16 vCPUs (AMD EPYC)."]}